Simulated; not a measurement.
{"formula": "C2H18N18", "space_group": "P-1", "property": "spin–orbit splittings at the band edges", "method": {"name": "r²SCAN with spin–orbit coupling", "program": "dft", "known_error": "In our tests on 11 semiconductors with no atom heavier than tellurium, r²SCAN's split-off energies were typically 5% under the measured ones (in Carrier and Wei, arXiv:cond-mat/0403409), while its gaps are usually too narrow, and its spin splittings have had only one test against measurement (Sakano et al., arXiv:1205.3005)."}, "notes": ["The bands, and so the gap, were made self-consistent with spin–orbit coupling, with no atom moved.", "The crystal has an inversion, which with time reversal keeps every level twofold, so no band's spins are split.", "Coordinates of k are in the reciprocal axes of the conventional cell.", "The remaining notes are on the crystal's structure and ground state.", "In a crystal of molecules, the gap in r²SCAN+rVV10 was typically 35 to 45% narrower than by G₀W₀ in our tests."], "caution": "The crystal's structure or ground state is in some doubt; see the notes after the results.", "values": {"r²SCAN_gap_without_the_coupling_eV": 2.25, "r²SCAN_gap_with_the_coupling_eV": 2.25, "valence_top_at": "near k = (−0.46, 0.25, 0.13)", "conduction_bottom_at": "zone-boundary point k = (0.5, −0.5, 0)", "valence_spin_splitting_meV": 0, "valence_spin_splitting_coefficient_α_eV_Å": 0, "conduction_spin_splitting_meV": 0, "conduction_spin_splitting_coefficient_α_eV_Å": 0}, "structure": {"cell": {"a": 4.477, "b": 8.404, "c": 9.209, "alpha": 108.27, "beta": 94.35, "gamma": 104.18}, "sites": [["C", "2i", 0.2381, 0.0536, 0.3868], ["H", "2i", 0.0482, 0.4816, 0.34], ["H", "2i", 0.1125, 0.6847, 0.3414], ["H", "2i", 0.1565, 0.6183, 0.9407], ["H", "2i", 0.2495, 0.8136, 0.0769], ["H", "2i", 0.2422, 0.1539, 0.0006], ["H", "2i", 0.4411, 0.6273, 0.1598], ["H", "2i", 0.4182, 0.4333, 0.1911], ["H", "2i", 0.4298, 0.3671, 0.6565], ["H", "2i", 0.4751, 0.8441, 0.8719], ["N", "2i", 0.0246, 0.2454, 0.3663], ["N", "2i", 0.0413, 0.9805, 0.251], ["N", "2i", 0.0881, 0.8965, 0.7591], ["N", "2i", 0.0957, 0.5598, 0.2739], ["N", "2i", 0.2306, 0.218, 0.4597], ["N", "2i", 0.3365, 0.7147, 0.0182], ["N", "2i", 0.4081, 0.564, 0.2426], ["N", "2i", 0.4086, 0.9581, 0.4361], ["N", "2i", 0.4427, 0.23, 0.0745]], "relaxed_in": "r²SCAN+rVV10", "starting_structure": "a measured one from the Crystallography Open Database"}, "ground_state": {"method": "r²SCAN+rVV10", "program": "dft", "energy_above_hull_meV_per_atom": 263, "magnetic_order": "none"}, "notes_on_the_results": {"notes": ["Without the coupling, neither edge is a threefold level that lies clear of the other bands, so no split-off energy is given.", "The remaining notes are on the crystal's structure and ground state.", "Its volume ends 6% smaller than in the measured structure from which it began. The calculation leaves out thermal and zero-point expansion.", "Learned potentials relaxed some other structures of this formula and put them higher, and DFT didn't calculate them, so one may still be lower."]}, "run_times": {"this_property": ["r²SCAN single point, 2 runs (38 atoms): 6 s (36 k-points) and 13 s (144 k-points) on 16 vCPUs (AMD EPYC).", "r²SCAN single point with band energies, 3 runs (38 atoms, 36 k-points): from 6 s (bands at 15 k-points) to 12 s (bands at 137 k-points) on 16 vCPUs (AMD EPYC), summing to 28 s.", "r²SCAN+SOC single point with band energies (38 atoms, 36 k-points, with a search for the band edges over many further k-points): 16 s on 16 vCPUs (AMD EPYC).", "Together these used 17 vCPU-minutes."]}}